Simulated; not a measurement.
{"formula": "CH4AgClN2S", "space_group": "Pbca", "property": "band gap", "method": {"name": "HSE06, without phonons or spin–orbit coupling, but for the values that name the coupling", "program": "dft", "known_error": "In our tests on 80 compounds of Cu or Ag, HSE06 missed the measured gap by 0.35 eV on average, and was usually too narrow."}, "notes": ["HSE06's band edges were sought on its k-mesh, at points where the ground state's bands lie at or near their edges, and where its own levels pointed to a narrower gap. So a place that symmetry doesn't fix is usually taken from those bands, and is only rough.", "Coordinates of k are in the reciprocal axes of the conventional cell."], "structure": {"cell": {"a": 6.839, "b": 16.751, "c": 8.497}, "sites": [["Ag", "8c", 0.157, 0.2092, 0.1728], ["C", "8c", 0.1635, 0.6162, 0.8341], ["N", "8c", 0.1521, 0.5983, 0.6821], ["N", "8c", 0.15, 0.5582, 0.9386], ["H", "8c", 0.1027, 0.5432, 0.6495], ["H", "8c", 0.1494, 0.5007, 0.9011], ["H", "8c", 0.1471, 0.642, 0.6007], ["H", "8c", 0.1571, 0.57, 0.0558], ["S", "8c", 0.1941, 0.7141, 0.8953], ["Cl", "8c", 0.0514, 0.581, 0.3124]], "relaxed_in": "r²SCAN+rVV10", "starting_structure": "a measured one from the Crystallography Open Database"}, "values": {"band_gap_eV": 3.96, "gap_type": "indirect", "valence_top_at": "near k = (0, 0, 0.17)", "conduction_bottom_at": "Γ", "least_direct_gap_eV": 4.03, "least_direct_gap_at": "Γ", "band_gap_with_spin_orbit_eV": 3.91}, "ground_state": {"method": "r²SCAN+rVV10", "program": "dft", "energy_above_hull_meV_per_atom": 77, "band_gap_eV": 3.07, "magnetic_order": "none"}, "notes_on_the_results": {"notes": ["At their nearest, the two edges' k-points lie 0.12 Å⁻¹ apart.", "The gap with spin–orbit coupling is HSE06's, less the 0.05 eV that the coupling takes from the gap in r²SCAN on this structure."]}, "run_times": {"this_property": ["HSE06 single point with band energies (80 atoms, 8 k-points, bands at 5 k-points): 60 s on 32 vCPUs (Intel Xeon).", "r²SCAN single point (80 atoms, 12 k-points): 46 s on 4 vCPUs (Intel Xeon Platinum 8259CL).", "r²SCAN single point (80 atoms, 48 k-points): 30 s on 16 vCPUs (Intel Xeon).", "r²SCAN single point with band energies (80 atoms, 12 k-points, bands at 40 k-points): 4 s on one H100 GPU.", "r²SCAN single point with band energies (80 atoms, 12 k-points, bands at 25 k-points): 22 s on 16 vCPUs (Intel Xeon).", "r²SCAN single point with band energies (80 atoms, 12 k-points, bands at 15 k-points): 60 s on 4 vCPUs (Intel Xeon 6975P-C).", "r²SCAN+SOC single point with band energies (80 atoms, 12 k-points, with a search for the band edges over many further k-points): 84 s on 16 vCPUs (Intel Xeon).", "Together these used 75 vCPU-minutes and 4 s of an H100.", "Of these, the runs added for a study of the band edges with spin–orbit coupling (methods run: r²SCAN, r²SCAN+SOC) used 43 vCPU-minutes and 4 s of an H100.", "A calculation may also rest on runs that weren't added for it."]}}